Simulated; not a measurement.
{"material": "amorphous Sb₄₂Ge₂₂Se₃₆", "family": "infrared chalcogenide glasses", "design": {"base": "Sb", "second": "Se", "second_percent": 36, "third": "Ge", "third_percent": 22, "fourth": null, "fourth_percent": 0}, "nominal_atomic_percent": {"Ge": 22.0, "Sb": 42.0, "Se": 36.0}, "method": "One cell of this glass, which learned potentials quenched from the melt and DFT then relaxed. One cell's values scatter about the glass's. The melts were cooled under a load, which was chosen to bring six trial glasses near their measured densities. So fast a quench leaves more disorder than a real glass has, and the composition may really crystallise or unmix. VASP then calculated the cells in r²SCAN+rVV10 at one k-point, without spin. A cell counts as relaxed if no force is over 0.15 eV/Å. A learned potential proposes how the ions follow a strain or a field, and directions in which it slides are pinned. That can leave one cell's modulus a fifth too high. The moduli are Voigt's averages, an upper bound. Neighbours are counted within 0.4 Å of the sum of their covalent radii but not across four-membered rings, and their means are over the atoms. The mean bond length averages each kind of bond's median. The formation energy is from the elements' crystals and molecules, whose runs had their own cutoff and k-meshes, with no correction. The electrons' responses are plain r²SCAN's. The spectrum is of independent electrons on a finer mesh, with the empty bands raised by HSE06's shift. Tauc's line is fitted where α is 100,000 to 400,000 per cm. The index is at 1550 nm, from that spectrum alone. The index leaves out the defects' absorption, below the Tauc gap or under 0.25 eV in r²SCAN. A nearly gapless cell's index can be a fifth from the others'.", "check_against_measurements": {"summary": "Against measurements on chalcogenide films and glasses, this method's mean error, and its root-mean-square error in a change, were: density 3% low and 4% (32 cases, and 1 with no value); Young's modulus 14% low and 20% (32 cases); index 7% high and 11% (18 cases); dielectric constant κ 4% high and 24% (8 cases, and 2 with no value); Tauc gap 22% low and 29% (27 cases). Over amorphous materials of all sorts, they were 1% high and 2% for 50 bond lengths, and 1% high and 13% for 53 coordination numbers. Between like materials the Tauc gap did no better than predicting no change. There were too few cases to judge dielectric constant κ. No formation energy or thermal conductivity was compared.", "properties": {"density": {"bar": "met", "least_change_taken_as_resolved": "10%"}, "Young's modulus": {"bar": "missed, with an error in a change of 20%, against a bar of 13% and 44% for predicting no change", "least_change_taken_as_resolved": "22%"}, "refractive index": {"bar": "missed, with an error in a change of 11%, against a bar of 3.5% and 22% for predicting no change", "least_change_taken_as_resolved": "13%"}, "mean bond length": {"bar": "missed, with an error in a change of 2.7% among films, against a bar of 2% and 22% for predicting no change", "least_change_taken_as_resolved": "4%"}, "mean coordination number": {"bar": "missed, with an error in a change of 13% (15% among films), against a bar of 10% and 69% for predicting no change", "least_change_taken_as_resolved": "17%"}}, "failed": {"Tauc gap, between like materials": "an error in a change of 29%, against a bar of 9% and 24% for predicting no change"}}, "atoms_in_the_cell": {"Ge": 22, "Sb": 42, "Se": 36}, "density_g_per_cm3": 5.339, "youngs_modulus_gpa": 26.93, "mean_coordination": 2.94, "mean_bond_length_angstrom": 2.65, "formation_energy_ev_per_atom": -0.03, "refractive_index": 4.512, "tauc_gap_ev": 0.389, "bulk_modulus_gpa": 20.276, "shear_modulus_gpa": 10.531, "hse06_gap_between_levels_at_gamma_ev": 0.46, "failures": ["It gave no response to a field. Its gap in r²SCAN is under 0.25 eV, which is too narrow for a finite field."], "structure_from_the_learned_potential": {"cubic_cell_side_angstrom": 14.262, "positions_angstrom": {"Ge": [[11.527, 11.449, 14.065], [0.26, 6.492, 14.246], [9.353, 6.71, 3.892], [5.783, 9.409, 10.331], [11.322, 5.501, 6.69], [3.941, 2.943, 10.546], [9.611, 9.764, 5.155], [5.069, 2.832, 14.006], [1.156, 5.951, 2.285], [12.99, 8.145, 4.411], [7.346, 2.488, 9.603], [7.12, 2.389, 2.897], [3.369, 1.802, 12.633], [9.827, 0.748, 7.876], [11.755, 7.886, 12.294], [0.903, 1.649, 12.68], [6.345, 10.254, 7.362], [8.898, 9.989, 12.081], [7.923, 4.071, 1.251], [5.698, 1.151, 1.34], [12.418, 12.211, 7.368], [14.184, 3.434, 4.995]], "Sb": [[9.991, 2.899, 9.509], [0.167, 12.684, 9.084], [8.955, 0.556, 3.655], [14.074, 2.287, 10.256], [2.186, 9.289, 11.526], [2.951, 12.156, 6.566], [6.611, 4.868, 13.281], [10.335, 12.078, 10.549], [7.383, 4.493, 6.181], [7.962, 13.253, 8.921], [0.099, 9.766, 9.528], [3.8, 11.175, 3.988], [6.746, 13.107, 11.893], [5.974, 4.693, 10.082], [3.857, 13.477, 11.976], [1.899, 4.07, 9.274], [4.187, 4.431, 1.684], [4.072, 6.208, 13.729], [6.119, 0.993, 7.72], [13.923, 3.733, 13.954], [3.27, 7.117, 3.424], [2.9, 2.475, 7.065], [4.263, 8.592, 1.117], [1.503, 9.244, 0.693], [0.379, 13.241, 12.803], [3.103, 0.594, 1.655], [1.207, 13.72, 4.912], [11.654, 3.944, 1.527], [1.233, 12.106, 1.09], [6.831, 13.129, 0.704], [6.692, 12.82, 3.682], [9.76, 2.717, 14.018], [1.38, 6.336, 7.309], [1.258, 6.538, 11.746], [1.35, 9.745, 6.874], [5.506, 9.09, 5.022], [11.537, 12.291, 3.426], [12.265, 4.074, 11.645], [13.212, 0.086, 2.195], [12.048, 14.078, 13.767], [13.011, 6.58, 10.354], [1.505, 9.386, 3.606]], "Se": [[5.204, 4.93, 7.565], [12.841, 10.716, 1.71], [11.46, 14.158, 6.341], [12.218, 7.082, 0.245], [12.979, 3.923, 7.178], [8.329, 7.614, 5.819], [9.42, 7.606, 12.057], [8.418, 1.771, 6.179], [10.347, 4.692, 4.615], [7.888, 11.976, 6.651], [3.422, 0.654, 4.221], [9.335, 10.667, 0.156], [0.6, 1.225, 6.776], [2.205, 4.645, 5.518], [12.037, 7.75, 6.674], [5.71, 3.345, 4.553], [11.864, 2.023, 3.286], [13.067, 11.169, 5.282], [12.366, 13.885, 10.182], [10.903, 10.663, 8.472], [3.952, 0.775, 9.389], [4.906, 11.246, 9.065], [7.509, 8.737, 8.857], [3.92, 12.539, 0.431], [12.538, 10.217, 12.222], [13.461, 5.752, 3.655], [1.723, 3.613, 2.086], [9.658, 5.258, 8.409], [7.528, 1.348, 11.715], [8.078, 6.368, 1.94], [10.757, 8.486, 3.156], [4.125, 7.769, 10.573], [3.361, 8.094, 7.157], [7.557, 10.312, 3.59], [9.226, 0.288, 0.894], [6.451, 9.924, 12.534]]}}, "structure_relaxed_by_dft": {"cubic_cell_side_angstrom": 14.377, "positions_angstrom": {"Ge": [[11.665, 11.401, 14.095], [0.094, 6.228, 14.356], [9.299, 6.893, 4.053], [5.635, 9.598, 10.539], [11.37, 5.598, 6.653], [4.019, 2.795, 10.536], [9.566, 10.033, 5.054], [5.152, 2.791, 14.14], [1.123, 5.992, 2.297], [13.066, 8.167, 4.358], [7.801, 2.738, 9.827], [7.153, 2.389, 3.108], [3.589, 1.665, 12.653], [10.301, 0.664, 7.989], [11.716, 7.818, 12.42], [1.115, 1.563, 12.889], [6.244, 10.406, 7.527], [8.912, 10.022, 12.161], [7.854, 4.193, 1.512], [5.88, 1.163, 1.39], [12.593, 12.166, 7.212], [14.284, 3.456, 5.023]], "Sb": [[10.44, 3.194, 9.451], [0.091, 12.665, 9.103], [9.06, 0.547, 3.802], [14.345, 2.219, 10.475], [1.896, 9.352, 11.713], [2.822, 12.379, 6.674], [6.675, 4.872, 13.498], [10.393, 12.066, 10.33], [7.007, 4.472, 6.503], [8.111, 13.484, 9.057], [0.074, 9.756, 9.463], [3.812, 11.385, 4.134], [7.047, 13.186, 11.966], [5.962, 4.664, 10.324], [4.225, 13.572, 11.727], [1.923, 4.144, 9.505], [4.141, 4.343, 1.682], [4.082, 6.152, 13.838], [6.741, 1.738, 7.574], [13.99, 3.511, 14.234], [3.376, 7.17, 3.428], [2.916, 2.701, 7.219], [4.334, 8.556, 1.064], [1.54, 9.284, 0.679], [0.496, 13.276, 12.796], [3.292, 0.577, 1.643], [1.137, 13.968, 4.972], [11.663, 4.007, 1.65], [1.371, 12.152, 0.968], [7.133, 13.313, 0.77], [6.76, 12.965, 3.739], [9.629, 2.817, 14.262], [1.179, 6.634, 7.0], [1.094, 6.56, 11.89], [1.325, 9.869, 6.818], [5.426, 9.242, 5.184], [11.741, 12.412, 3.283], [12.351, 3.919, 11.791], [13.388, 0.16, 2.063], [12.257, 14.033, 13.732], [12.98, 6.468, 10.479], [1.616, 9.441, 3.645]], "Se": [[4.951, 5.256, 7.907], [12.937, 10.698, 1.647], [11.716, 14.132, 6.21], [12.254, 7.079, 0.254], [13.041, 4.02, 7.154], [8.437, 7.936, 5.979], [9.368, 7.572, 12.341], [9.023, 1.852, 6.21], [10.26, 4.822, 4.658], [7.821, 12.071, 6.838], [3.454, 0.553, 4.228], [9.425, 10.814, 0.13], [0.64, 1.34, 6.864], [2.218, 4.71, 5.567], [12.147, 7.81, 6.625], [5.556, 3.237, 4.658], [11.937, 1.996, 3.27], [13.226, 11.138, 5.097], [12.33, 13.92, 10.074], [10.943, 10.699, 8.193], [4.423, 0.638, 9.446], [4.736, 11.369, 9.198], [7.318, 8.832, 9.052], [3.984, 12.635, 0.614], [12.548, 10.117, 12.226], [13.522, 5.714, 3.646], [1.595, 3.601, 2.059], [9.785, 5.497, 8.438], [8.221, 1.19, 11.635], [7.734, 6.461, 2.328], [10.758, 8.515, 3.133], [3.967, 7.951, 10.873], [3.318, 8.263, 7.258], [7.487, 10.452, 3.543], [9.416, 0.353, 0.934], [6.422, 10.16, 12.706]]}}, "run_times": ["melt and quench on a learned NEP in LAMMPS, and an anneal on PET-MAD-S 1.6, 6 runs (100 atoms): 1,089 to 1,386 s each on 4 vCPUs (AMD EPYC, Intel Xeon).", "r²SCAN+rVV10 relaxation in VASP, 6 runs (100 atoms): 462 to 1,206 s each on 16 vCPUs (AMD EPYC, Intel Xeon).", "r²SCAN response to a field in VASP (100 atoms): 6,659 s on 16 vCPUs (Intel Xeon).", "r²SCAN+rVV10 elastic constants in VASP, 6 runs (100 atoms): 709 to 1,329 s each on 16 vCPUs (AMD EPYC, Intel Xeon).", "HSE06 levels in VASP, 4 runs (100 atoms): 132 to 287 s each on 16 vCPUs (AMD EPYC, Intel Xeon).", "r²SCAN optical spectrum in VASP, 4 runs (100 atoms): 482 to 905 s each on 16 vCPUs (AMD EPYC, Intel Xeon).", "r²SCAN response to a field in VASP, with no result, 3 runs: 70 to 108 s each on 16 vCPUs (AMD EPYC)."]}